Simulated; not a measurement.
{"formula": "Sc2Te3", "space_group": "Immm", "property": "Bader charges", "method": {"name": "r²SCAN+rVV10, with Bader's analysis of the density", "program": "our DFT code", "known_error": "In our tests on over 100 crystals, our DFT code's and VASP's mean charges of an element differed by 0.01 e in the median, and by about 0.3 e at most, in perchlorates, where our DFT code's match a calculation with all the electrons."}, "notes": ["A Bader charge is not an oxidation state: in a salt it's usually smaller, and in an alloy it also counts how the atoms share the space.", "Our own script averages the atoms' charges, and gives any maximum of the density on a bond between two like atoms of a non-metal or metalloid to those atoms.", "The values leave out spin–orbit coupling.", "The remaining notes are on the crystal's structure and ground state.", "With spin–orbit coupling a gap in r²SCAN+rVV10 is usually too narrow, so it needn't be nearer the real one than the gap without."], "caution": "The crystal's structure or ground state is in some doubt; see the notes after the results.", "structure": {"cell": {"a": 4.085, "b": 5.829, "c": 12.594}, "sites": [["Sc", "4i", 0, 0, 0.1639], ["Te", "2b", 0, 0.5, 0.5], ["Te", "4j", 0.5, 0, 0.3276]], "relaxed_in": "r²SCAN+rVV10", "starting_structure": "a calculated one from the Alexandria database"}, "values": {"mean_charges_e": {"Sc": 1.69, "Te": -1.12}, "mean_basin_volumes_Å3": {"Sc": 11.8, "Te": 42.1}}, "ground_state": {"method": "r²SCAN+rVV10", "program": "our DFT code", "energy_above_hull_meV_per_atom": 36, "magnetic_order": "none"}, "notes_on_the_results": {"notes": ["The remaining notes are on the crystal's structure and ground state.", "The crystal lies 36 meV per atom above another structure of this formula, a measured one (COD 9008008) in space group Fddd.", "In r²SCAN+rVV10, a gap as narrow as this crystal's is often half the real one, or less."]}, "run_times": {"this_property": ["Our DFT code, r²SCAN+rVV10 single point with Bader charges (5 atoms, 243 k-points): 14 s on 4 vCPUs (AMD EPYC)."]}}